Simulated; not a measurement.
{"series": "CH3CH2OH* → CH3CH2O* + H*, on the clean faces of conductors", "what_changes": "the face", "about": "These values are gathered from the members' own records, and the series may have further members that aren't given here. A pair of members is compared in the methods that have both. The methods disagree on it if two put it in opposite orders, each by more than any stated margin, and it's otherwise too close to tell if one is within that margin. Signs are counted likewise. A percentage is null where the mean size is within the margin. Agreement between methods doesn't show that they're right.", "quantities": [{"quantity": "the reaction's energy, in eV", "methods_and_checks": ["Plane-wave PAW DFT. rev-vdW-DF2 made the structures and vibrations, from starts that learned potentials proposed, and r²SCAN+rVV10, optB88-vdW and RPBE are single points on those structures. optB88-vdW is close kin to rev-vdW-DF2, so their agreement shows little, and RPBE has no dispersion, so it binds large fragments too weakly. A star marks what is adsorbed. Each fragment is alone in its cell on a clean face, where a film that grows is crowded and rough. Energies are electronic, with no zero-point energy unless they say so. Against 9 binding energies of H, O and small molecules on Ru, Rh and Ir, derived from measurements, the mean absolute error was 0.33 eV (29% of the mean size) in rev-vdW-DF2, 0.49 (43%) in r²SCAN+rVV10, 0.33 (29%) in optB88-vdW and 0.29 (25%) in RPBE. In rev-vdW-DF2, all of them were too strong. RPBE's error is mostly that of NH₃ and two alkanes, which it binds too weakly or not at all. In rev-vdW-DF2, 7 differences between them of over 0.2 eV (0.61 on average) were 25% off, and 100% had the right sign. So rev-vdW-DF2 missed our pass mark (0.2 eV and 25%, with differences under 50% off and 85% right in sign). Trends between faces are barely tested. No measured case had a halogen, a precursor or a large ligand, or was on Mo or a compound."], "members": [{"member": "Co(0001)", "rev-vdW-DF2": -0.85, "r²SCAN+rVV10": -1.09, "optB88-vdW": -0.82, "RPBE": -0.57}, {"member": "Cu(111)", "rev-vdW-DF2": -0.09, "r²SCAN+rVV10": -0.35, "optB88-vdW": -0.07, "RPBE": 0.19}, {"member": "Ir(111)", "rev-vdW-DF2": 0.1, "r²SCAN+rVV10": 0.02, "optB88-vdW": 0.11, "RPBE": 0.3}, {"member": "Mo(110)", "rev-vdW-DF2": -1.61, "r²SCAN+rVV10": -1.72, "optB88-vdW": -1.63, "RPBE": -1.41}, {"member": "Ni(111)", "rev-vdW-DF2": -0.64, "r²SCAN+rVV10": -0.87, "optB88-vdW": -0.61, "RPBE": -0.35}, {"member": "Pt(111)", "rev-vdW-DF2": 0.45, "r²SCAN+rVV10": 0.22, "optB88-vdW": 0.54, "RPBE": 0.8}, {"member": "Rh(111)", "rev-vdW-DF2": -0.24, "r²SCAN+rVV10": -0.34, "optB88-vdW": -0.19, "RPBE": -0.02}, {"member": "Ru(0001)", "rev-vdW-DF2": -0.75, "r²SCAN+rVV10": -0.83, "optB88-vdW": -0.7, "RPBE": -0.54}, {"member": "W(110)", "rev-vdW-DF2": -1.52, "r²SCAN+rVV10": -1.72, "optB88-vdW": -1.5, "RPBE": -1.25}], "agreement": {"margin": 0.05, "all methods but RPBE": {"on_each_member's_sign": {"agree": 8, "disagree": 0, "too_close_to_tell": 1}, "on_each_pair's_order": {"agree": 33, "disagree": 0, "too_close_to_tell": 3}}, "all methods": {"on_each_member's_sign": {"agree": 6, "disagree": 1, "too_close_to_tell": 2}, "on_each_pair's_order": {"agree": 32, "disagree": 0, "too_close_to_tell": 4}}, "r²SCAN+rVV10 against rev-vdW-DF2": {"on_each_member's_sign": {"agree": 8, "disagree": 0, "too_close_to_tell": 1}, "on_each_pair's_order": {"agree": 33, "disagree": 0, "too_close_to_tell": 3}, "mean_difference": -0.17, "mean_absolute_difference_as_percent_of_the_mean_size": 24.5, "mean_absolute_difference_in_changes_between_members_as_percent_of_their_mean_size": 10.4}, "optB88-vdW against rev-vdW-DF2": {"on_each_member's_sign": {"agree": 9, "disagree": 0}, "on_each_pair's_order": {"agree": 36, "disagree": 0}, "mean_difference": 0.0311, "mean_absolute_difference_as_percent_of_the_mean_size": 5.1, "mean_absolute_difference_in_changes_between_members_as_percent_of_their_mean_size": 4.2}, "RPBE against rev-vdW-DF2": {"on_each_member's_sign": {"agree": 7, "disagree": 1, "too_close_to_tell": 1}, "on_each_pair's_order": {"agree": 35, "disagree": 0, "too_close_to_tell": 1}, "mean_difference": 0.256, "mean_absolute_difference_as_percent_of_the_mean_size": 36.8, "mean_absolute_difference_in_changes_between_members_as_percent_of_their_mean_size": 7.1}}}, {"quantity": "the barrier, as the rise from the reactants to the highest of them, the top and the products, in eV", "methods_and_checks": ["Plane-wave PAW DFT. rev-vdW-DF2 made the structures and vibrations, from starts that learned potentials proposed, and r²SCAN+rVV10, optB88-vdW and RPBE are single points on those structures. optB88-vdW is close kin to rev-vdW-DF2, so their agreement shows little, and RPBE has no dispersion, so it binds large fragments too weakly. A star marks what is adsorbed. Each fragment is alone in its cell on a clean face, where a film that grows is crowded and rough. Energies are electronic, with no zero-point energy unless they say so. Against 15 barriers of small molecules on Ru, Rh, Ir and NiAl, derived from measurements (three are those of functionals that match molecular beams, one of them RPBE), the mean absolute error was 0.41 eV (46% of the mean size) in rev-vdW-DF2, 0.50 (55%) in r²SCAN+rVV10, 0.35 (39%) in optB88-vdW and 0.16 (18%) in RPBE. On average rev-vdW-DF2 put the 7 from the gas 0.56 eV (77%) too low, the 5 splittings on the surface 0.29 eV (31%) too low and the 3 recombinations 0.28 eV (22%) too high. In rev-vdW-DF2, 29 differences between them of over 0.2 eV (0.87 on average) were 58% off, and 86% had the right sign. So rev-vdW-DF2 missed our pass mark (0.2 eV and 25%, with differences under 50% off and 85% right in sign). RPBE met it. Trends between faces are barely tested. No measured case had a halogen, a precursor or a large ligand, or was on Mo or a silicide."], "members": [{"member": "Co(0001)", "rev-vdW-DF2": 0.73, "r²SCAN+rVV10": 0.58, "optB88-vdW": 0.79, "RPBE": 0.88}, {"member": "Cu(111)", "rev-vdW-DF2": 1.12, "r²SCAN+rVV10": 1.07, "optB88-vdW": 1.16, "RPBE": 1.31}, {"member": "Ir(111)", "rev-vdW-DF2": 0.71, "r²SCAN+rVV10": 0.77, "optB88-vdW": 0.75, "RPBE": 0.74}, {"member": "Mo(110)", "rev-vdW-DF2": 0.24, "r²SCAN+rVV10": 0.26, "optB88-vdW": 0.26, "RPBE": 0.29}, {"member": "Ni(111)", "rev-vdW-DF2": 0.85, "r²SCAN+rVV10": 0.93, "optB88-vdW": 0.89, "RPBE": 0.97}, {"member": "Pt(111)", "rev-vdW-DF2": 0.84, "r²SCAN+rVV10": 0.86, "optB88-vdW": 0.88, "RPBE": 0.89}, {"member": "Rh(111)", "rev-vdW-DF2": 0.8, "r²SCAN+rVV10": 0.84, "optB88-vdW": 0.85, "RPBE": 0.95}, {"member": "Ru(0001)", "rev-vdW-DF2": 0.72, "r²SCAN+rVV10": 0.77, "optB88-vdW": 0.77, "RPBE": 0.85}, {"member": "W(110)", "rev-vdW-DF2": 0.31, "r²SCAN+rVV10": 0.31, "optB88-vdW": 0.36, "RPBE": 0.45}], "agreement": {"margin": 0.05, "all methods but RPBE": {"on_each_member's_sign": {"agree": 9, "disagree": 0}, "on_each_pair's_order": {"agree": 29, "disagree": 0, "too_close_to_tell": 7}}, "all methods": {"on_each_member's_sign": {"agree": 9, "disagree": 0}, "on_each_pair's_order": {"agree": 27, "disagree": 1, "too_close_to_tell": 8}}, "r²SCAN+rVV10 against rev-vdW-DF2": {"on_each_member's_sign": {"agree": 9, "disagree": 0}, "on_each_pair's_order": {"agree": 29, "disagree": 0, "too_close_to_tell": 7}, "mean_difference": 0.00778, "mean_absolute_difference_as_percent_of_the_mean_size": 7.4, "mean_absolute_difference_in_changes_between_members_as_percent_of_their_mean_size": 25.0}, "optB88-vdW against rev-vdW-DF2": {"on_each_member's_sign": {"agree": 9, "disagree": 0}, "on_each_pair's_order": {"agree": 30, "disagree": 0, "too_close_to_tell": 6}, "mean_difference": 0.0433, "mean_absolute_difference_as_percent_of_the_mean_size": 6.2, "mean_absolute_difference_in_changes_between_members_as_percent_of_their_mean_size": 4.0}, "RPBE against rev-vdW-DF2": {"on_each_member's_sign": {"agree": 9, "disagree": 0}, "on_each_pair's_order": {"agree": 28, "disagree": 0, "too_close_to_tell": 8}, "mean_difference": 0.112, "mean_absolute_difference_as_percent_of_the_mean_size": 16.0, "mean_absolute_difference_in_changes_between_members_as_percent_of_their_mean_size": 21.2}}}]}